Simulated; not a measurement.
{"material": "TiRe on ZnO(0001)", "family": "contacts to zinc oxide and gallium oxide", "design": {"semiconductor": "ZnO", "face": "(0001)", "contact": "TiRe"}, "name": "TiRe on ZnO(0001)", "semiconductor": "ZnO", "semiconductor_face": "(0001)", "contact": "TiRe", "contact_structure": "relaxed from COD 1523516", "contact_space_group": "Pm-3m", "spin": "none, so any magnetic order is left out", "terminating_element": null, "segregated_element": null, "method": "Periodic cells of alternating semiconductor and contact, each with two interfaces and its own orientation of the contact, which takes the strain. The learned potential PET-MAD chose each cell's endings and arrangement. Our DFT code then relaxed all but the semiconductor's middle in r²SCAN (PAW, 480 eV). A barrier joins r²SCAN's Fermi level to the bulk's HSE06 band edges through the electrostatic potential in that middle, with spin–orbit coupling in the valence edge. It is the named face's, and the interface energy is the mean of that face's and the opposite one's. The interface energy is against the bulk semiconductor and the strained contact, whose strain energy is the learned potential's, at the chemical potentials given, which are in the middle of any range that is left free, and against the pure element for any added atoms. That with no reservoir has each cell at the potentials that favour it least, of those that the two crystals allow. A relaxation has settled once its forces are under 0.12 eV/Å and the next step promises under 0.03 eV, or once they are under 0.35 eV/Å and two steps have gained under 0.03 eV.", "check_against_measurements": {"summary": "This method failed its comparison with measurements on such contacts. Against published electron barriers of 28 contacts on ZnO and β-Ga₂O₃, it was 0.57 eV off (root mean square), and 0.28 eV too low on average. The difference between two contacts was 0.75 eV off, which is worse than the 0.25 eV of predicting none, as it makes barriers vary with the metal far more than measured ones do. Compounds and interface energies are unchecked. That comparison came before the search was made to favour stoichiometric faces, and a rerun of most of its cases was still worse than predicting none. The calculated gaps of ZnO and β-Ga₂O₃ are only 2.50 and 4.19 eV, against a measured 3.35 (as quoted in Allen's thesis, University of Canterbury, 2008) and 4.88 (as quoted by Mock et al., Physical Review B 96, 245205, 2017), so hole barriers are probably too low. So these values are this method's, and aren't known to be a real contact's.", "properties": {}}, "notes": ["on this polar face the barrier is rough, as the potential's slope in the semiconductor's middle is followed in a straight line to the face", "every interface is clean and at 0 K; the search lets the outer 3 to 4 Å of each crystal mix, which for a reactive metal can take up most or all of the contact, as that may be only 11 Å thick", "the search is short and can miss the lowest arrangement, and the barriers have no image lowering or band bending", "the k-mesh is shifted to leave out the zone's centre, so states at a band's very edge aren't sampled; a negative barrier means that the Fermi level lies in the band, and its size is rough", "VASP supplied the band edges' small steps from the k-mesh to the true extrema, and the spin–orbit shift", "in choosing the cells, any more or less O than a stoichiometric face has was priced at whichever end of the semiconductor's range of chemical potentials favours it least", "the search could add or remove outer atoms, so the element that meets the contact needn't be the one that usually ends this face"], "caution": "Some of these results are doubtful; see the notes after them.", "electron_barrier_eV": -0.61, "hole_barrier_eV": 3.11, "hse06_band_gap_eV": 2.5, "interface_energy_J_per_m2": -1.36, "interface_energy_with_no_reservoir_J_per_m2": 0.67, "values_are": "means over the cells", "cells_without_a_result": 0, "barrier_standard_error_eV": 0.27, "barrier_standard_error_is": "from the 0.27 eV by which such a contact's cells usually scatter", "chemical_potentials_against_the_elements_eV": {"Zn": -1.64, "O": -1.64, "Ti": -0.44, "Re": -0.44}, "cells": [{"contact_face": "(111)", "contact_strains_percent": [-2.4, -2.4], "area_angstrom2": 63.6, "formula": "O64Re24Ti31Zn56", "electron_barrier_eV": -0.61, "hole_barrier_eV": 3.11, "interface_energy_J_per_m2": -1.36, "rough_electron_barrier_at_the_opposite_face_eV": 0.0, "depth_of_the_deepest_atom_whose_bonding_differs_from_the_bulks_angstrom": 5.3, "k_mesh": [4, 4, 1], "largest_force_eV_per_angstrom": 0.083, "relaxation_settled": true, "thickest_mixed_layer_angstrom": 1.8, "contact_atoms": 55, "contact_atoms_over_3.6_angstrom_from_the_semiconductors": 25, "structure_from_the_learned_potential": {"lattice_angstrom": [[-1.619, 8.415, 0.0], [-6.478, -5.61, 0.0], [0.482, 3.438, 34.98]], "species": ["Re", "Re", "Re", "Re", "Ti", "Ti", "Ti", "Ti", "Re", "Re", "Re", "Re", "Ti", "Ti", "Ti", "Ti", "O", "O", "O", "Zn", "O", "Ti", "O", "O", "O", "O", "Zn", "Zn", "Zn", "Zn", "Zn", "Zn", "O", "O", "O", "O", "O", "O", "O", "Zn", "Zn", "Zn", "Zn", "Zn", "Zn", "Zn", "O", "O", "O", "O", "O", "O", "O", "Zn", "Zn", "Zn", "Zn", "Zn", "Zn", "Zn", "O", "O", "O", "O", "O", "O", "O", "Zn", "Zn", "Zn", "Zn", "Zn", "Zn", "Zn", "O", "O", "O", "O", "O", "O", "O", "Zn", "Zn", "Zn", "Zn", "Zn", "Zn", "Zn", "O", "O", "O", "O", "O", "O", "O", "Zn", "Zn", "Zn", "Zn", "Zn", "Zn", "Zn", "O", "O", "O", "O", "O", "O", "O", "Zn", "Zn", "Zn", "Zn", "Zn", "Zn", "Zn", "Zn", "Zn", "Zn", "O", "Zn", "Zn", "Zn", "O", "O", "Zn", "O", "O", "O", "O", "Ti", "Ti", "O", "O", "O", "O", "O", "Ti", "O", "Ti", "Ti", "O", "Ti", "Re", "Re", "Re", "Re", "Ti", "Ti", "Ti", "Ti", "Re", "Re", "Re", "Re", "Ti", "Ti", "Ti", "Ti", "Re", "Re", "Re", "Re", "Ti", "Ti", "Ti", "Ti", "Re", "Re", "Re", "Re", "Ti", "Ti", "Ti", "Ti"], "cartesian_positions_angstrom": [[-3.51, 0.609, -15.385], [-4.332, 4.878, -15.372], [-6.703, -2.174, -15.366], [-7.549, 2.025, -15.347], [-2.683, 2.966, -14.595], [-5.154, -4.105, -14.376], [-1.849, -1.236, -14.406], [-5.927, 0.201, -14.362], [-4.311, -1.693, -13.759], [-1.173, 1.142, -13.613], [-4.994, 2.7, -13.572], [-1.869, 5.177, -13.565], [-7.632, 1.786, -12.578], [-3.537, 0.501, -12.532], [-6.526, -2.286, -12.521], [-4.309, 5.099, -12.492], [-5.569, 1.111, -12.486], [-1.562, -0.503, -12.359], [-6.041, -4.223, -12.338], [-2.694, 2.993, -12.065], [-4.317, -2.217, -11.835], [-1.73, 4.991, -10.519], [-7.747, 1.217, -10.626], [-6.608, -1.74, -10.612], [-3.653, 5.487, -10.578], [-3.457, 0.177, -10.573], [-1.807, -0.943, -10.25], [-5.827, -3.798, -10.134], [-4.829, -1.088, -10.111], [-3.306, 2.068, -9.948], [-6.339, 2.311, -9.863], [-4.912, 4.186, -9.847], [-1.668, 4.731, -8.468], [-1.629, -0.894, -8.28], [-6.485, -3.742, -8.235], [-4.865, -0.992, -8.168], [-3.23, 1.868, -8.039], [-6.467, 1.841, -7.991], [-4.829, 4.645, -7.947], [-1.58, 2.874, -7.604], [-3.208, 5.668, -7.552], [-6.516, -0.068, -7.552], [-3.245, -0.035, -7.512], [-0.051, 0.015, -7.507], [-4.875, -2.842, -7.447], [-4.841, 2.76, -7.326], [-4.866, -2.8, -5.507], [-6.495, -0.021, -5.591], [-3.24, -0.009, -5.554], [-4.853, 2.793, -5.407], [-0.017, 0.009, -5.554], [-1.605, 2.832, -5.625], [-3.213, 5.625, -5.587], [-6.495, -3.734, -4.896], [-1.626, 4.67, -4.894], [-4.87, -0.92, -4.895], [-6.509, 1.846, -4.898], [-1.625, -0.938, -4.891], [-3.19, 1.862, -4.898], [-4.838, 4.7, -4.896], [-6.478, -3.74, -2.929], [-1.619, 4.675, -2.929], [-4.858, -0.935, -2.929], [-6.478, 1.87, -2.929], [-1.619, -0.935, -2.929], [-3.239, 1.87, -2.929], [-4.858, 4.675, -2.929], [-4.858, -2.805, -2.296], [-6.478, 0.0, -2.296], [-3.239, 0.0, -2.296], [-4.858, 2.805, -2.296], [0.0, 0.0, -2.296], [-1.619, 2.805, -2.296], [-3.239, 5.61, -2.296], [-4.858, -2.805, -0.316], [-6.478, 0.0, -0.316], [-3.239, 0.0, -0.316], [-4.858, 2.805, -0.316], [0.0, 0.0, -0.316], [-1.619, 2.805, -0.316], [-3.239, 5.61, -0.316], [-6.478, -3.74, 0.316], [-1.619, 4.675, 0.316], [-4.858, -0.935, 0.316], [-6.478, 1.87, 0.316], [-1.619, -0.935, 0.316], [-3.239, 1.87, 0.316], [-4.858, 4.675, 0.316], [-6.478, -3.74, 2.296], [-1.619, 4.675, 2.296], [-4.858, -0.935, 2.296], [-6.478, 1.87, 2.296], [-1.619, -0.935, 2.296], [-3.239, 1.87, 2.296], [-4.858, 4.675, 2.296], [-4.858, -2.805, 2.929], [-6.478, 0.0, 2.929], [-3.239, 0.0, 2.929], [-4.858, 2.805, 2.929], [0.0, 0.0, 2.929], [-1.619, 2.805, 2.929], [-3.239, 5.61, 2.929], [-4.887, -2.865, 4.914], [-6.509, 0.02, 4.925], [-3.201, 0.011, 4.945], [-4.852, 2.816, 4.946], [0.03, 0.035, 4.923], [-1.654, 2.808, 4.958], [-3.236, 5.594, 4.953], [-6.508, -3.725, 5.674], [-1.632, 4.669, 5.573], [-4.85, -0.968, 5.341], [-6.465, 1.916, 5.628], [-1.571, -0.949, 5.49], [-3.271, 1.864, 5.489], [-4.862, 4.689, 5.562], [-6.253, -5.493, 7.667], [-5.301, 2.843, 8.023], [-1.405, 2.54, 7.801], [-4.875, -0.986, 7.318], [-6.35, 0.318, 7.529], [-3.23, -0.238, 7.952], [-3.233, 5.619, 8.168], [-1.475, -0.938, 7.516], [-4.914, 4.74, 7.599], [-5.136, -2.896, 7.838], [-1.546, 4.569, 7.698], [-3.351, 1.814, 7.98], [-6.573, 0.619, 9.405], [-6.135, -2.52, 9.47], [-0.947, 4.638, 9.963], [-3.549, 1.649, 10.093], [-2.204, 3.046, 10.181], [-3.324, -0.246, 10.002], [-2.681, 5.67, 10.128], [-5.098, 2.736, 10.226], [-5.147, 5.229, 11.178], [-6.315, 1.292, 11.2], [-1.556, 7.967, 11.121], [-5.4, -2.717, 11.213], [-3.404, 4.222, 11.258], [-6.065, -0.815, 11.31], [-1.874, -0.218, 11.258], [-1.579, 2.247, 12.076], [-4.394, -0.398, 12.294], [-2.189, 6.284, 12.209], [-5.558, 3.561, 12.337], [-6.273, -5.25, 13.057], [-3.054, -2.44, 13.112], [-7.048, -1.056, 13.076], [-3.822, 1.794, 13.204], [-3.062, 4.104, 14.006], [-5.48, -2.912, 14.012], [-6.279, 1.266, 14.041], [-2.142, -0.114, 14.019], [-5.493, 3.618, 15.013], [-2.215, 6.397, 14.974], [-4.616, -0.583, 14.995], [-1.406, 2.235, 14.95], [-3.028, -2.457, 15.894], [-6.288, -5.271, 15.871], [-3.83, 1.754, 15.897], [-7.06, -1.063, 15.869], [-6.27, 1.273, 16.822], [-3.025, 4.084, 16.808], [-5.462, -2.93, 16.823], [-2.205, -0.125, 16.811], [-5.459, 3.628, 17.769], [-2.216, 6.41, 17.717], [-4.646, -0.604, 17.758], [-1.395, 2.207, 17.748], [-7.071, -1.073, 18.66], [-3.831, 1.741, 18.575], [-6.255, -5.275, 18.658], [-3.028, -2.448, 18.666]]}, "structure_relaxed_in_r2scan": {"lattice_angstrom": [[-1.619, 8.415, 0.0], [-6.478, -5.61, 0.0], [0.514, 3.468, 34.957]], "species": ["Re", "Re", "Re", "Re", "Ti", "Ti", "Ti", "Ti", "Re", "Re", "Re", "Re", "Ti", "Ti", "Ti", "Ti", "O", "O", "O", "Zn", "O", "Ti", "O", "O", "O", "O", "Zn", "Zn", "Zn", "Zn", "Zn", "Zn", "O", "O", "O", "O", "O", "O", "O", "Zn", "Zn", "Zn", "Zn", "Zn", "Zn", "Zn", "O", "O", "O", "O", "O", "O", "O", "Zn", "Zn", "Zn", "Zn", "Zn", "Zn", "Zn", "O", "O", "O", "O", "O", "O", "O", "Zn", "Zn", "Zn", "Zn", "Zn", "Zn", "Zn", "O", "O", "O", "O", "O", "O", "O", "Zn", "Zn", "Zn", "Zn", "Zn", "Zn", "Zn", "O", "O", "O", "O", "O", "O", "O", "Zn", "Zn", "Zn", "Zn", "Zn", "Zn", "Zn", "O", "O", "O", "O", "O", "O", "O", "Zn", "Zn", "Zn", "Zn", "Zn", "Zn", "Zn", "Zn", "Zn", "Zn", "O", "Zn", "Zn", "Zn", "O", "O", "Zn", "O", "O", "O", "O", "Ti", "Ti", "O", "O", "O", "O", "O", "Ti", "O", "Ti", "Ti", "O", "Ti", "Re", "Re", "Re", "Re", "Ti", "Ti", "Ti", "Ti", "Re", "Re", "Re", "Re", "Ti", "Ti", "Ti", "Ti", "Re", "Re", "Re", "Re", "Ti", "Ti", "Ti", "Ti", "Re", "Re", "Re", "Re", "Ti", "Ti", "Ti", "Ti"], "cartesian_positions_angstrom": [[-3.533, 0.62, -15.312], [-4.35, 4.889, -15.332], [-6.724, -2.184, -15.311], [-7.566, 2.027, -15.288], [-2.704, 2.994, -14.529], [-5.149, -4.082, -14.368], [-1.87, -1.236, -14.362], [-5.953, 0.17, -14.328], [-4.317, -1.676, -13.675], [-1.166, 1.142, -13.594], [-5.042, 2.63, -13.559], [-1.872, 5.212, -13.475], [-7.609, 1.81, -12.527], [-3.545, 0.523, -12.491], [-6.5, -2.289, -12.462], [-4.321, 5.065, -12.464], [-5.594, 1.1, -12.402], [-1.631, -0.417, -12.329], [-6.077, -4.258, -12.274], [-2.718, 2.972, -12.036], [-4.376, -2.328, -11.744], [-1.74, 5.041, -10.63], [-7.78, 1.302, -10.584], [-6.651, -1.733, -10.57], [-3.659, 5.499, -10.561], [-3.48, 0.158, -10.522], [-1.802, -0.932, -10.237], [-5.845, -3.789, -10.176], [-4.848, -1.112, -10.102], [-3.388, 2.039, -9.923], [-6.341, 2.348, -9.839], [-4.829, 4.147, -9.824], [-1.662, 4.748, -8.423], [-1.629, -0.895, -8.256], [-6.474, -3.743, -8.264], [-4.869, -0.994, -8.15], [-3.22, 1.861, -7.998], [-6.458, 1.853, -7.96], [-4.828, 4.65, -7.922], [-1.577, 2.902, -7.645], [-3.188, 5.659, -7.556], [-6.53, -0.067, -7.564], [-3.246, -0.04, -7.51], [-0.048, 0.02, -7.516], [-4.878, -2.847, -7.458], [-4.828, 2.767, -7.31], [-4.864, -2.804, -5.504], [-6.49, -0.018, -5.576], [-3.238, -0.014, -5.535], [-4.847, 2.794, -5.384], [-0.014, 0.014, -5.548], [-1.598, 2.83, -5.628], [-3.21, 5.626, -5.568], [-6.496, -3.729, -4.904], [-1.619, 4.666, -4.904], [-4.87, -0.923, -4.903], [-6.506, 1.847, -4.907], [-1.618, -0.938, -4.898], [-3.178, 1.862, -4.91], [-4.834, 4.704, -4.903], [-6.478, -3.74, -2.929], [-1.619, 4.675, -2.929], [-4.858, -0.935, -2.929], [-6.478, 1.87, -2.929], [-1.619, -0.935, -2.929], [-3.239, 1.87, -2.929], [-4.858, 4.675, -2.929], [-4.858, -2.805, -2.296], [-6.478, 0.0, -2.296], [-3.239, 0.0, -2.296], [-4.858, 2.805, -2.296], [0.0, 0.0, -2.296], [-1.619, 2.805, -2.296], [-3.239, 5.61, -2.296], [-4.858, -2.805, -0.316], [-6.478, 0.0, -0.316], [-3.239, 0.0, -0.316], [-4.858, 2.805, -0.316], [0.0, 0.0, -0.316], [-1.619, 2.805, -0.316], [-3.239, 5.61, -0.316], [-6.478, -3.74, 0.316], [-1.619, 4.675, 0.316], [-4.858, -0.935, 0.316], [-6.478, 1.87, 0.316], [-1.619, -0.935, 0.316], [-3.239, 1.87, 0.316], [-4.858, 4.675, 0.316], [-6.478, -3.74, 2.296], [-1.619, 4.675, 2.296], [-4.858, -0.935, 2.296], [-6.478, 1.87, 2.296], [-1.619, -0.935, 2.296], [-3.239, 1.87, 2.296], [-4.858, 4.675, 2.296], [-4.858, -2.805, 2.929], [-6.478, 0.0, 2.929], [-3.239, 0.0, 2.929], [-4.858, 2.805, 2.929], [0.0, 0.0, 2.929], [-1.619, 2.805, 2.929], [-3.239, 5.61, 2.929], [-4.876, -2.874, 4.906], [-6.504, -0.036, 4.868], [-3.193, 0.001, 4.937], [-4.852, 2.816, 4.927], [0.045, 0.038, 4.924], [-1.694, 2.823, 4.923], [-3.235, 5.593, 4.957], [-6.528, -3.718, 5.659], [-1.608, 4.679, 5.603], [-4.856, -0.97, 5.373], [-6.453, 1.896, 5.66], [-1.549, -0.944, 5.503], [-3.282, 1.855, 5.49], [-4.859, 4.668, 5.594], [-6.472, -5.409, 7.933], [-5.808, 3.14, 8.398], [-1.324, 2.562, 7.745], [-4.86, -0.98, 7.341], [-6.277, 0.432, 7.522], [-3.242, -0.287, 8.028], [-3.24, 5.584, 8.173], [-1.502, -0.963, 7.525], [-4.927, 4.772, 7.606], [-5.177, -2.864, 7.846], [-1.554, 4.588, 7.728], [-3.083, 1.7, 8.104], [-6.502, 0.624, 9.409], [-6.202, -2.469, 9.462], [-0.944, 4.663, 9.888], [-3.52, 1.684, 10.026], [-2.217, 3.102, 10.224], [-3.394, -0.245, 10.137], [-2.68, 5.711, 10.114], [-5.066, 2.777, 10.269], [-5.175, 5.251, 11.186], [-6.289, 1.281, 11.226], [-1.497, 7.963, 11.201], [-5.454, -2.726, 11.224], [-3.422, 4.28, 11.25], [-6.096, -0.818, 11.322], [-1.838, -0.188, 11.27], [-1.55, 2.261, 12.091], [-4.371, -0.413, 12.233], [-2.169, 6.281, 12.228], [-5.538, 3.57, 12.332], [-6.237, -5.222, 13.1], [-3.024, -2.43, 13.135], [-7.041, -1.064, 13.117], [-3.796, 1.788, 13.207], [-3.053, 4.113, 14.034], [-5.45, -2.897, 14.025], [-6.249, 1.267, 14.033], [-2.145, -0.115, 14.019], [-5.457, 3.629, 15.021], [-2.182, 6.426, 14.996], [-4.614, -0.577, 14.986], [-1.386, 2.233, 14.967], [-3.01, -2.452, 15.917], [-6.251, -5.246, 15.915], [-3.812, 1.756, 15.92], [-7.06, -1.057, 15.909], [-6.246, 1.287, 16.827], [-3.003, 4.107, 16.832], [-5.444, -2.91, 16.83], [-2.187, -0.113, 16.818], [-5.433, 3.652, 17.776], [-2.189, 6.443, 17.753], [-4.624, -0.575, 17.765], [-1.373, 2.22, 17.763], [-7.05, -1.049, 18.68], [-3.816, 1.777, 18.605], [-6.233, -5.242, 18.686], [-3.014, -2.428, 18.695]]}}], "notes_on_the_results": {"notes": ["in cell 1 one or more of the contact's atoms have at least four O neighbours, as in their oxide, which the mixed layer's thickness can miss; the barrier is that of this reacted interface", "in cell 1 the two interfaces together hold much more O than the semiconductor's formula gives, as the search could add and remove atoms; a real contact with less O to draw on could have another barrier", "at electron barriers under 0.37 eV the Fermi level is inside r²SCAN's own conduction band, whose electrons may hold the barrier up", "in its cell the two crystals have mixed, so the interface isn't abrupt: the barrier there is that of the mixed layer found, and not of the contact's own crystal and face, and the interface energy includes the heat of that reaction, as far as this thin cell and short search let it go", "the search could add or remove atoms at the chemical potentials given, as if from a reservoir, and the interface energy includes what that gained; had the two crystals been their only source, with pure elements left over, the same cells would give 0.67 J/m², or less if those elements reacted in turn"]}, "run_times": ["structure search with the learned potential PET-MAD (175 atoms): 676 s on 16 vCPUs (Intel Xeon).", "r²SCAN relaxation in our DFT code (175 atoms): 553 s on 16 vCPUs (AMD EPYC).", "r²SCAN single point in our DFT code (175 atoms): 937 s on 16 vCPUs (AMD EPYC)."]}